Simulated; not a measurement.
{"formula": "Rb2AuI5", "space_group": "I4mm", "property": "band gap", "method": {"name": "HSE06, without phonons or spin–orbit coupling, but for the values that name the coupling", "program": "dft", "known_error": "In our one test on a compound with trivalent Cu, Ag or Au, the mixed-valent AgO, HSE06's gap was a few tenths of an eV narrower than the measured one, though it often overstates other metals' gaps between d levels."}, "notes": ["The change that spin–orbit coupling makes to the gap is from HSE06 made self-consistent with it.", "Coordinates of k are in the reciprocal axes of the conventional cell."], "caution": "The crystal's structure or ground state is in some doubt; see the notes after the results.", "structure": {"cell": {"a": 8.594, "c": 9.075}, "sites": [["Rb", "4b", 0, 0.5, 0], ["Au", "2a", 0, 0, 0.233], ["I", "2a", 0, 0, 0.8519], ["I", "8c", 0.2208, 0.2208, 0.2523]], "relaxed_in": "r²SCAN+rVV10", "starting_structure": "a calculated one from the Alexandria database"}, "values": {"band_gap_eV": 0.83, "gap_type": "indirect", "valence_top_at": "zone-boundary point k = (0.5, 0.5, 0)", "conduction_bottom_at": "zone-boundary point k = (0, 0, 1)", "least_direct_gap_eV": 0.92, "least_direct_gap_at": "zone-boundary point k = (0.5, 0.5, 0)", "band_gap_with_spin_orbit_eV": 0.73, "least_direct_gap_with_spin_orbit_eV": 0.83}, "ground_state": {"method": "r²SCAN+rVV10", "program": "dft", "energy_above_hull_meV_per_atom": 25, "band_gap_eV": 0.56, "band_gap_with_spin_orbit_eV": 0.44, "magnetic_order": "none"}, "notes_on_the_results": {"notes": ["The coupling changes the ground state's gap by at most a third, and on average narrows its direct gaps by under a third of the least one, so the bands are taken not to be inverted by it.", "In hindsight, the test on AgO probably shows no error of HSE06's.", "The remaining notes are on the crystal's structure and ground state.", "The crystal's relaxation moved far from the starting structure."]}, "run_times": {"this_property": ["HSE06 single point with band energies, 2 runs (8 atoms, bands at 4 k-points): 20 s (3×3×3 k-mesh) and 37 s (75 k-points) on 16 vCPUs (AMD EPYC).", "HSE06+SOC single point with band energies (8 atoms, 3×3×3 k-mesh, bands at 2 k-points): 2.5 min on 32 vCPUs (Intel Xeon).", "Together these used 95 vCPU-minutes."]}}